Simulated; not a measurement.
{"formula": "Ca3SiO4Br2", "space_group": "P-1", "property": "Seebeck coefficient against doping and temperature", "of": {"carriers": "holes"}, "method": {"name": "Boltzmann equation at a constant relaxation time, on r²SCAN's bands with spin–orbit coupling", "program": "The DFT code and BoltzTraP2 26.3.1", "known_error": "In our only tests with gaps over 1 eV in r²SCAN, on three oxides and TiCoSb, whose gaps reach 2.2 eV, it fell short of all 14 measured coefficients, typically by a third."}, "notes": ["BoltzTraP2 interpolated the bands from 211 k-points that symmetry leaves distinct, and misses further points near the edges by about 1 meV.", "Each mass is that of one parabolic band with as many holes and the same conductivity or Seebeck coefficient.", "While one sign of carrier conducts, the coefficient depends on how the relaxation time changes with energy, and not on its length. The second set of values has scattering in proportion to the density of states, which in doped crystals missed measurements by more, nearly always falling short, and sometimes had the wrong sign.", "Doping only moves the Fermi level in the static crystal's bands, which is crude at 10²¹ per cm³. Phonon drag and polarons are left out, and whether the crystal can be so doped or so heated isn't calculated.", "The remaining notes are on the crystal's structure and ground state.", "The gap in r²SCAN is typically 20 to 30% too narrow, by our tests."], "caution": "Some of these results are doubtful; see the notes after them.", "structure": {"cell": {"a": 5.962, "b": 7.598, "c": 8.407, "alpha": 103.02, "beta": 104.9, "gamma": 90.15}, "sites": [["Ca", "2i", 0.1231, 0.26, 0.0298], ["Ca", "2i", 0.3172, 0.9232, 0.7003], ["Ca", "2i", 0.321, 0.4252, 0.6988], ["Si", "2i", 0.3782, 0.746, 0.9876], ["O", "2i", 0.2145, 0.9142, 0.9665], ["O", "2i", 0.2169, 0.566, 0.9684], ["O", "2i", 0.3991, 0.2108, 0.8447], ["O", "2i", 0.4902, 0.7053, 0.8231], ["Br", "2i", 0.2055, 0.6011, 0.3963], ["Br", "2i", 0.2116, 0.0971, 0.3994]], "relaxed_in": "r²SCAN", "starting_structure": "a calculated one from the Materials Cloud three-dimensional crystals database, as copied in the data set Massive Atomic Diversity"}, "values": {"net_doping_per_cm3": [1e+18, 1e+19, 1e+20, 1e+21], "seebeck_coefficient_microvolt_per_K": {"300 K": [647, 449, 255, 92], "600 K": [739, 541, 344, 156], "900 K": [786, 588, 390, 196]}, "seebeck_coefficient_with_scattering_by_density_of_states_microvolt_per_K": {"300 K": [578, 380, 189, 26], "600 K": [675, 477, 280, 93], "900 K": [731, 533, 335, 142]}, "seebeck_coefficient_by_axis_microvolt_per_K": {"best conducting": {"300 K": [651, 453, 258, 91], "600 K": [736, 537, 340, 149], "900 K": [776, 578, 380, 183]}, "second": {"300 K": [606, 408, 213, 64], "600 K": [745, 548, 353, 195], "900 K": [847, 649, 452, 272]}, "third": {"300 K": [712, 516, 346, 221], "600 K": [841, 643, 445, 244], "900 K": [864, 666, 468, 267]}}, "conductivity_over_relaxation_time_1e18_per_ohm_m_s": {"300 K": [0.013, 0.13, 1.2, 8.3], "600 K": [0.0072, 0.072, 0.7, 5.6], "900 K": [0.0046, 0.046, 0.45, 4.0]}, "conductivity_over_relaxation_time_by_axis_1e18_per_ohm_m_s": {"best conducting": {"300 K": [0.035, 0.35, 3.3, 23], "600 K": [0.019, 0.19, 1.9, 15], "900 K": [0.012, 0.12, 1.2, 10]}, "second": {"300 K": [0.0036, 0.036, 0.32, 1.4], "600 K": [0.0016, 0.016, 0.16, 1.2], "900 K": [0.0012, 0.012, 0.12, 1.1]}, "third": {"300 K": [0.00046, 0.0046, 0.043, 0.54], "600 K": [0.00058, 0.0058, 0.058, 0.62], "900 K": [0.00057, 0.0057, 0.057, 0.57]}}, "fermi_level_below_the_valence_band_top_eV": {"300 K": [-0.13, -0.07, -0.01, 0.07], "600 K": [-0.34, -0.22, -0.1, 0.03], "900 K": [-0.57, -0.39, -0.21, -0.03]}, "conductivity_mass_in_electron_masses": {"300 K": [2.2, 2.2, 2.3, 3.4], "600 K": [3.9, 3.9, 4.0, 5.0], "900 K": [6.1, 6.1, 6.2, 7.1]}, "seebeck_mass_in_electron_masses": {"300 K": [3.3, 3.3, 3.3, 3.3], "600 K": [3.4, 3.4, 3.3, 3.2], "900 K": [3.2, 3.2, 3.2, 3.1]}, "highest_power_factor_over_relaxation_time_1e10_W_per_m_K2_s": {"300 K": 9.6, "600 K": 14, "900 K": 15}, "doping_at_that_power_factor_per_cm3": {"300 K": 3e+20, "600 K": 7e+20, "900 K": 1e+21}, "seebeck_coefficient_at_that_power_factor_microvolt_per_K": {"300 K": 171, "600 K": 186, "900 K": 196}, "gap_of_these_bands_eV": 5.12}, "ground_state": {"method": "r²SCAN", "program": "dft", "energy_above_hull_meV_per_atom": 17, "magnetic_order": "none"}, "notes_on_the_results": {"notes": ["The bands have a gap of 5.12 eV, against a gap of 5.17 eV without spin–orbit coupling.", "Within 0.3 eV of their top, the valence bands have maxima at Γ (one valley), at the zone-boundary point k = (0.5, 0, −0.5) (one valley, 0.10 eV lower), at Γ (one valley, 0.20 eV lower) and at the zone-boundary point k = (0, 0, 0.5) (one valley, 0.30 eV lower). Here k is in the reciprocal axes of the conventional cell. Valleys with a barrier of under 15 meV between them count as one.", "The values without an axis are for grains of all orientations side by side. In so low a symmetry the axes are the conductivity's principal ones, which are found anew at each doping and temperature. It can conduct under 5% as well along the third as it does at best, so the coefficient there is of little use.", "The highest power factor is sought among the dopings of 10¹⁷ to 10²¹ per cm³ that give the coefficient the carriers' own sign, and leave the Fermi level within 0.5 eV of the gap. At 900 K it is still rising at one of those limits.", "The remaining notes are on the crystal's structure and ground state.", "The crystal lies 17 meV per atom above another structure of this formula, one built by analogy with a form of Ca₃SiO₄Cl₂, in space group P2_1/c."]}, "run_times": {"this_property": ["r²SCAN+SOC single point with band energies, 3 runs (20 atoms, 36 k-points): from 32 s (bands at 61 k-points) to 82 s (bands at 129 k-points) on 16 vCPUs, summing to 2.5 min.", "BoltzTraP2, band interpolation and Boltzmann transport (20 atoms, 17 bands, 211 irreducible k-points): 7 s on 4 vCPUs (Intel Xeon).", "BoltzTraP2, band interpolation and search for valleys (20 atoms, 17 bands, 211 irreducible k-points): 3 s on 4 vCPUs (Intel Xeon).", "Together these used 40 vCPU-minutes."]}}